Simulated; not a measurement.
{"formula": "AsSF", "space_group": "P2_1/m", "property": "self-trapping of a carrier as a small polaron", "of": {"carrier": "hole"}, "method": {"name": "r²SCAN+rVV10 supercell at one k-point, searched from several distortions in PBEsol, with the carrier's self-interaction avoided by taking its energy from an orbital of the distorted, neutral cell and its forces from a run with a twentieth of it", "program": "VASP 6.6.1, with our DFT code for the permittivities", "known_error": "In 34 cases in oxides and halides, of which only three were free holes, it agreed with measurement on whether a carrier traps itself."}, "notes": ["A starting distortion around a single atom was calculated for S, As and F.", "The remaining notes are on the crystal's structure and ground state.", "The gap in r²SCAN+rVV10 is typically 20 to 30% too narrow, by our tests."], "caution": "The crystal's structure or ground state is in some doubt; see the notes after the results.", "values": {"trapping_energy_eV": 0.0}, "structure": {"cell": {"a": 4.668, "b": 3.266, "c": 8.117, "beta": 92.7}, "sites": [["As", "2e", 0.2366, 0.25, 0.1702], ["S", "2e", 0.764, 0.25, 0.6393], ["F", "2e", 0.6166, 0.25, 0.1407]], "relaxed_in": "r²SCAN+rVV10", "starting_structure": "a calculated one from the Alexandria database"}, "ground_state": {"method": "r²SCAN+rVV10", "program": "our DFT code", "energy_above_hull_meV_per_atom": 54, "magnetic_order": "none"}, "notes_on_the_results": {"notes": ["The supercell has 48 atoms, and its images lie 10.4 Å apart. In that cell, at one mean-value k-point, away from Γ, VASP relaxed six starting distortions with PBEsol, in which none bound the hole, and then the likeliest of them with r²SCAN+rVV10. In r²SCAN+rVV10, at that k-point, the undistorted cell's highest filled orbital is 48% on S, 37% on As and 15% on F, counting only what lies within spheres about the atoms.", "No self-trapped hole was found. From the likeliest starting structure it spread too far to count as localised in both functionals, even when the forces that it exerts on the atoms were artificially increased. So the trapping energy is given as 0. A large polaron, wider than the cell, isn't ruled out.", "The remaining notes are on the crystal's structure and ground state.", "The crystal's relaxation began in space group P-1 with 6 atoms in the primitive cell, and ended within 0.03 Å of the higher symmetry of space group P2_1/m.", "Started from a learned potential's guess instead, DFT relaxes the crystal into another form, with space group C2/m and 20.57 Å³ per atom, which is 5 meV per atom lower."]}, "run_times": {"this_property": ["Our DFT code, r²SCAN single point, 2 runs (6 atoms): 9 s (80 k-points) and 17 s (324 k-points) on 4 vCPUs (AMD EPYC).", "Our DFT code, r²SCAN single point with band energies, 3 runs (6 atoms, 80 k-points): from 10 s (bands at 75 k-points) to 12 s (bands at 60 k-points) on 4 vCPUs (AMD EPYC), summing to 33 s.", "Our DFT code, r²SCAN DFPT Γ-point phonons, permittivity and Born charges with their ground state (6 atoms, 120 k-points, further k-points of its own for the field's response): 19 s on 16 vCPUs (AMD EPYC).", "pydefect, finite-size charge corrections: 2 s on 4 vCPUs (AMD EPYC)."]}}